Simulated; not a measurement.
{"formula": "AgGaSiSe4", "space_group": "I-4", "property": "lattice thermal conductivity", "of": {"temperature_K": 300}, "method": {"name": "the phonons' Boltzmann equation with three-phonon, four-phonon and isotope scattering, and wave-like tunnelling between branches, on forces from r²SCAN+rVV10", "program": "The DFT code, phono3py 4.13 and FourPhonon 1.3, with our own scripts for the force constants", "known_error": "In our test of r²SCAN near 300 K on 44 crystals that are bonded in three dimensions, it lay typically 13% above single crystals' measured values and 50% above polycrystals', and one in ten was off by a factor of 2."}, "notes": ["The crystal is taken as perfectly ordered, and any mixing of its elements on one kind of site, as in a solid solution, would usually lower the conductivity, and greatly if their masses differ widely.", "The conductivity is a mean over directions, for the perfect lattice as it is at 0 K, whether or not that survives to this temperature.", "The force constants were fitted to the forces in 206 randomly displaced supercells, with Born charges found by perturbation theory with r²SCAN.", "The strongest bonds set the cubic forces' share, which says little of a loosely held atom.", "The carriers' medians are weighted by the heat that each mode carries, and that of the free path needn't be the product of the other two. These medians follow whichever modes still carry the heat, so more scattering can raise them.", "Branches are counted from the lowest at each wavevector.", "The phonons' mesh has 1,694 wavevectors, and a listed mode's share of the heat is that of all its equivalent wavevectors together. The modes nearest Γ also stand for the longer waves that the mesh misses, so their shares, and those of the lowest frequencies, depend on the mesh. The four-phonon rates are sampled at random, so the lifetime and share of a mode that is scattered mostly that way can be far off.", "Tunnelling between branches is in the conductivity, and is left out of the shares of the heat and of the medians.", "Wavevectors q are in the reciprocal axes of the conventional cell.", "The remaining notes are on the crystal's structure and ground state.", "r²SCAN+rVV10 puts Cu's and Ag's filled d levels too high, so such a compound's gap is typically 0.6 to 1.1 eV too narrow, and can close."], "structure": {"cell": {"a": 5.913, "c": 9.972}, "sites": [["Ag", "2a", 0, 0, 0], ["Ga", "2b", 0, 0, 0.5], ["Si", "2c", 0, 0.5, 0.25], ["Se", "8g", 0.2249, 0.2444, 0.3587]], "relaxed_in": "r²SCAN+rVV10", "starting_structure": "a calculated one from the Alexandria database"}, "values": {"conductivity_W_per_m_K": 2.1, "conductivity_by_axis_W_per_m_K": {"a": 2.0, "b": 2.0, "c": 2.2}, "isotopically_pure_conductivity_W_per_m_K": 2.1, "conductivity_in_100_nm_grains_W_per_m_K": 1.3, "conductivity_by_axis_within_one_100_nm_grain_W_per_m_K": {"a": 1.2, "b": 1.2, "c": 1.4}, "frequency_below_which_heat_is_carried_in_100_nm_grains_cm-1": {"50%": 34, "90%": 82}, "percent_of_heat_by_the_lowest_three_branches_in_100_nm_grains": 70, "lattice_thermal_diffusivity_mm2_per_s": 1.4, "isochoric_heat_capacity_MJ_per_m3_K": 1.54, "heat_carriers": {"median_free_path_nm": 55, "median_speed_km_per_s": 1.8, "median_lifetime_ps": 27, "percent_of_heat_capacity_that_carries_half_the_heat": 0.56}, "frequency_below_which_heat_is_carried_cm-1": {"50%": 25, "90%": 74}, "percent_of_heat_by_frequency_cm-1": {"0 to 10": 5, "10 to 20": 32, "20 to 30": 21, "30 to 40": 18, "40 to 50": 5, "50 to 60": 3, "60 to 70": 4, "70 to 80": 5, "80 to 90": 3, "over 90": 4}, "percent_of_heat_by_branch": {"1": 38, "2": 22, "3": 21, "4": 4, "5": 4, "6": 5, "7 to 21": 4}, "modes_that_carry_the_most_heat": [{"branch": 3, "at": "q = (1/11, 0, 0)", "equivalent_wavevectors": 4, "frequency_cm-1": 18, "speed_km_per_s": 3.4, "lifetime_ps": 80, "percent_of_heat": 4.9}, {"branch": 1, "at": "q = (1/11, 0, 0)", "equivalent_wavevectors": 4, "frequency_cm-1": 9, "speed_km_per_s": 1.8, "lifetime_ps": 290, "percent_of_heat": 4.9}, {"branch": 3, "at": "q = (0, 0, 1/7)", "equivalent_wavevectors": 2, "frequency_cm-1": 16, "speed_km_per_s": 3.3, "lifetime_ps": 180, "percent_of_heat": 4.8}, {"branch": 2, "at": "q = (1/11, 0, 1/7)", "equivalent_wavevectors": 8, "frequency_cm-1": 15, "speed_km_per_s": 2.0, "lifetime_ps": 85, "percent_of_heat": 3.1}, {"branch": 1, "at": "q = (1/11, 0, 1/7)", "equivalent_wavevectors": 8, "frequency_cm-1": 10, "speed_km_per_s": 1.4, "lifetime_ps": 170, "percent_of_heat": 3.1}, {"branch": 3, "at": "q = (1/11, 0, 1/7)", "equivalent_wavevectors": 8, "frequency_cm-1": 26, "speed_km_per_s": 3.4, "lifetime_ps": 27, "percent_of_heat": 2.7}, {"branch": 1, "at": "q = (1/11, 1/11, 1/7)", "equivalent_wavevectors": 8, "frequency_cm-1": 13, "speed_km_per_s": 1.8, "lifetime_ps": 100, "percent_of_heat": 2.6}, {"branch": 2, "at": "q = (1/11, 0, 0)", "equivalent_wavevectors": 4, "frequency_cm-1": 11, "speed_km_per_s": 2.1, "lifetime_ps": 80, "percent_of_heat": 1.9}], "heat_capacity_weighted_anharmonic_linewidth_percent_of_frequency": 2.4, "cubic_forces_at_classical_thermal_displacements_percent_of_harmonic": 18, "four_phonon_percent_of_heat_carrying_phonons_scattering": 16, "tunnelling_percent_of_conductivity": 4}, "ground_state": {"method": "r²SCAN+rVV10", "program": "dft", "energy_above_hull_meV_per_atom": 0, "magnetic_order": "none"}, "notes_on_the_results": {"notes": ["The conductivity would be 19% higher without four-phonon scattering, and 1% lower in the relaxation-time approximation.", "Our own correction for the longest sound waves, which phono3py's mesh samples poorly, gives 13% of the conductivity.", "The grains' walls are taken to scatter every phonon. The conductivity in grains includes 0.08 W/(m K) of tunnelling, which was calculated again with the walls' scattering added to the modes' widths. The values by axis within one grain include tunnelling.", "Tunnelling isn't calculated again for the mean values without four-phonon scattering and with one isotope of each element, but is held at 0.08 W/(m K).", "By the fitted force constants, the lowest optical mode at Γ is 49 cm⁻¹, with 53% of its kinetic energy on Se and 42% on Ag; and the lowest mode of the waves that double the cell, at q = (1/2, 0, 1/2), is 35 cm⁻¹, with 52% of its kinetic energy on Se, 33% on Ag and 11% on Ga. Under 40 cm⁻¹ the fit can be off by tens of cm⁻¹, and can hide a weak instability. A mode can be low because its atoms are heavy, so these shares needn't show which atom is held most loosely.", "A separate calculation of its harmonic spectrum, by frozen waves, found no imaginary mode at its own wavevectors."]}, "run_times": {"this_property": ["Drawing of randomly displaced supercells: 2 s on 4 vCPUs (AMD EPYC).", "r²SCAN+rVV10 single point, 152 runs: from 7 s (35 atoms, 6 k-points) to 19 s (35 atoms, 12 k-points) on 16 vCPUs (AMD EPYC), summing to 28 min.", "r²SCAN+rVV10 single point, 58 runs: from 12 s (21 atoms, 12 k-points) to 29 s (28 atoms, 9 k-points) on 4 vCPUs (AMD EPYC), summing to 18 min.", "r²SCAN DFPT permittivity and Born charges with their ground state (7 atoms, 5×5×5 k-mesh, further k-points of its own for the field's response): 21 s on 16 vCPUs (AMD EPYC).", "phono3py and FourPhonon, phonon Boltzmann transport with three-phonon scattering and randomly sampled four-phonon processes, after a fit of force constants to given forces (7 atoms, 1,694 three-phonon q-points): 4.8 min on 16 vCPUs (AMD EPYC).", "Together these used 10 vCPU-hours."]}}